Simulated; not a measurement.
{"formula": "MnSb4O12", "space_group": "P1", "property": "Bader charges", "method": {"name": "r²SCAN+U (U = 1.7 eV on Mn), with Bader's analysis of the density", "program": "our DFT code", "known_error": "In our tests on over 100 crystals, our DFT code's and VASP's mean charges of an element differed by 0.01 e in the median, and by about 0.3 e at most, in perchlorates, where our DFT code's match a calculation with all the electrons."}, "notes": ["Sites are numbered by element in the order of the structure's list, and are given only where an element's atoms differ by 0.05 e or more.", "A Bader charge is not an oxidation state: in a salt it's usually smaller, and in an alloy it also counts how the atoms share the space.", "Our own script averages the atoms' charges, and gives any maximum of the density on a bond between two like atoms of a non-metal or metalloid to those atoms.", "The values leave out spin–orbit coupling.", "The remaining notes are on the crystal's structure and ground state.", "In our tests on oxides, the gap in r²SCAN with a U missed measured ones by 0.5 eV on average, and was about as often too wide as too narrow.", "r²SCAN+U can choose the wrong magnetic order, or give one to a crystal that really has none."], "structure": {"cell": {"a": 4.995, "b": 5.426, "c": 7.442, "alpha": 95.66, "beta": 90.75, "gamma": 90.9}, "sites": [["Mn", "1a", -0.0003, 0.0006, 0.0001], ["Sb", "1a", 0.0006, 0.3882, 0.3203], ["Sb", "1a", 0.4939, 0.8562, 0.7846], ["Sb", "1a", 0.5072, 0.8647, 0.3096], ["Sb", "1a", 0.9879, 0.3901, 0.789], ["O", "1a", 0.1522, 0.379, 0.562], ["O", "1a", 0.1692, 0.7032, 0.8907], ["O", "1a", 0.1744, 0.05, 0.2238], ["O", "1a", 0.285, 0.1589, 0.8849], ["O", "1a", 0.3128, 0.5575, 0.2323], ["O", "1a", 0.3544, 0.8856, 0.5512], ["O", "1a", 0.6519, 0.5333, 0.7379], ["O", "1a", 0.661, 0.8595, 0.0447], ["O", "1a", 0.6871, 0.185, 0.3682], ["O", "1a", 0.8226, 0.6941, 0.3755], ["O", "1a", 0.8353, 0.0385, 0.7666], ["O", "1a", 0.8841, 0.3243, 0.047]], "relaxed_in": "r²SCAN+U (U = 1.7 eV on Mn)", "starting_structure": "a calculated one from the Materials Project"}, "values": {"mean_charges_e": {"Mn": 1.99, "Sb": 3.12, "O": -1.21}, "charges_of_unlike_sites_e": {"O1": -1.22, "O2": -1.23, "O3": -1.17, "O4": -1.14, "O5": -1.22, "O6": -1.24, "O7": -1.24, "O8": -1.19, "O9": -1.23, "O10": -1.26, "O11": -1.19, "O12": -1.13}, "mean_basin_volumes_Å3": {"Mn": 6.8, "Sb": 9.1, "O": 13.1}}, "ground_state": {"method": "r²SCAN+U", "program": "our DFT code", "energy_above_hull_meV_per_atom": 50, "magnetic_order": "antiferromagnetic"}, "run_times": {"this_property": ["Our DFT code, r²SCAN+U single point with Bader charges (34 atoms, 100 k-points, spin-polarised): 99 s on 16 vCPUs (AMD EPYC)."]}}